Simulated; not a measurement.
{"step": "NiF* → Ni* + F*", "face": "NiSi₂(111)", "about": "Part of a network of reactions for the thermal atomic layer deposition of NiSi2 on itself. The slab was cut from the crystal at rev-vdW-DF2's lattice (a = 5.437 Å), and is 10.9 Å thick, with its lowest 50% of atoms held and Si outermost. In rev-vdW-DF2 it had the lowest surface energy of 18 endings of 9 low-index faces that aren't polar, each in its smallest cell, at chemical potentials midway between those of the film's equilibria with its two neighbouring solids. In rev-vdW-DF2's tests of this slab with Cl, CO and an adatom, a finer k-mesh than the energies' moved an energy of adsorption by up to 0.02 eV (2.5%), a wider cell (where the site was the same) by 0.009 eV (1.1%), and more held layers by 0.01 eV (1.2%), where the percentages are of those energies' mean size.", "method": "Plane-wave PAW DFT in our DFT code. rev-vdW-DF2 made the structures and vibrations, from starts that learned potentials proposed, and r²SCAN+rVV10, optB88-vdW and RPBE are single points on those structures. optB88-vdW is close kin to rev-vdW-DF2, so their agreement shows little, and RPBE has no dispersion, so it binds large fragments too weakly. A star marks what is adsorbed. Each fragment is alone in its cell on a clean face, where a film that grows is crowded and rough. Energies are electronic, with no zero-point energy unless they say so. The slab is Ni36Si72, with its lowest 54 atoms held, in a cell of 1.15 nm² by 27.5 Å, with a dipole correction. Its k-mesh is 2×2 shifted for structures and 3×3 shifted for energies, which are extrapolated from a Gaussian smearing of 0.2 eV. Each energy had a search for lower electronic states. rev-vdW-DF2's also tested for a magnet, and the other methods have spin only where it found one. Wavenumbers are with the slab held still, so by the reduced mass the stretch of a bond to one of its atoms is too low, by up to about half where that atom is much the lighter. Reactants and products are each at their lowest found, and apart, from runs that aren't among those timed here. Atoms count as bonded within 1.22 times the sum of their covalent radii plus 0.1 Å, and hollows of different stacking aren't told apart.", "search": "The learned potential PET-MAD began 18 scans and 40 guesses with the bonds half made, and refined the lowest, which it also tried at 24 other places. Another learned potential climbed from 32 copies of the lowest tops. DFT tried 1 of the lowest paths, and a lower one may exist. Moves between sites and conformers are taken to be faster than the step. One calculator jumped between all these structures, which is the likely cause of any warning on its trajectory's energy.", "known_errors": ["Against 15 barriers of small molecules on Ru, Rh, Ir and NiAl, derived from measurements (three are those of functionals that match molecular beams, one of them RPBE), the mean absolute error was 0.41 eV (46% of the mean size) in rev-vdW-DF2, 0.50 (55%) in r²SCAN+rVV10, 0.35 (39%) in optB88-vdW and 0.16 (18%) in RPBE. On average rev-vdW-DF2 put the 7 from the gas 0.56 eV (77%) too low, the 5 splittings on the surface 0.29 eV (31%) too low and the 3 recombinations 0.28 eV (22%) too high. In rev-vdW-DF2, 29 differences between them of over 0.2 eV (0.87 on average) were 58% off, and 86% had the right sign. So rev-vdW-DF2 missed our pass mark (0.2 eV and 25%, with differences under 50% off and 85% right in sign). RPBE met it. Trends between faces are barely tested. No measured case had a halogen, a precursor or a large ligand, or was on Mo or a silicide.", "In all 26 whole reactions that were checked against tabulated enthalpies (of metal halides, carbonyls and RuO₄), all four methods put the way from the gaseous precursor to the film too far uphill, by a mean 1.6 to 1.9 eV a molecule (47% to 57% of the mean size). Their spread doesn't show this error, and how it's shared among the steps is unknown.", "A random 162 steps were searched again on PET-MAD alone, about three times as hard and from another seed. In rev-vdW-DF2 its top was over 0.1 eV lower (about 14% of a typical barrier) in 24, and that much higher in 11. Only 10 of the lower ones were converged saddles that lead to the products, and those were at most 0.5 eV lower.", "As a test of the program alone, VASP made r²SCAN+rVV10 single points on the same structures for 1099 steps of smaller fragments without spin. Its barriers differed from our DFT code's by a mean 0.004 eV (0.6% of their mean size), and by at most 0.03."], "outcome": "The top is a saddle that was converged on DFT's forces, with a negative curvature along its mode. DFT relaxations from its two sides gave the structures before and after it. Those could stop at 0.05 eV/Å, so either may be a shelf and no true minimum. The saddle's mode hardly changes the reacting Ni–F distance, so it's mainly another motion, such as a turn, a slide or an approach to the slab.", "top_above_the_reactants_eV": {"rev-vdW-DF2": 0.01, "r²SCAN+rVV10": 0.01, "optB88-vdW": 0.01, "RPBE": 0.02, "range": "0.01 eV, of values near zero (0.00 eV without RPBE)"}, "reaction_energy_eV": {"rev-vdW-DF2": -1.6, "r²SCAN+rVV10": -1.78, "optB88-vdW": -1.59, "RPBE": -1.56, "range": "0.22 eV, 13% of their mean size (0.19 eV without RPBE)", "signs": "agree"}, "rates": {"about": "By transition-state theory, at kT/h over the highest in free energy of the top and the two sides, with no tunnelling, diffusion or count of equivalent paths. Where two fragments meet, a constant is per site, and is to be multiplied by both coverages. The adsorbate's atoms vibrate harmonically on a rigid slab, with imaginary modes and those under 50 cm⁻¹ raised to that, which understates the entropy of what is loosely bound.", "°C": [200, 300, 400], "forward": {"rev-vdW-DF2_zero_point_change_to_the_top_eV": 0.0, "rev-vdW-DF2_prefactor_over_the_top_at_300_°C_per_s": "1.0e+12", "log10_rate_constant_per_s": {"rev-vdW-DF2": [12.0, 12.0, 12.0], "r²SCAN+rVV10": [11.9, 11.9, 11.9], "optB88-vdW": [11.9, 11.9, 12.0], "RPBE": [11.8, 11.8, 11.9], "range": [0.2, 0.2, 0.1], "range_without_RPBE": [0.1, 0.1, 0.1]}}, "backward": {"rev-vdW-DF2_zero_point_change_to_the_top_eV": -0.02, "rev-vdW-DF2_prefactor_over_the_top_at_300_°C_per_s": "9.0e+12", "log10_rate_constant_per_s": {"rev-vdW-DF2": [-3.9, -1.0, 1.1], "r²SCAN+rVV10": [-5.9, -2.5, -0.2], "optB88-vdW": [-3.8, -0.9, 1.2], "RPBE": [-3.7, -0.8, 1.3], "range": [2.2, 1.7, 1.5], "range_without_RPBE": [2.1, 1.6, 1.4]}}}, "in_rev-vdW-DF2": {"apart": {"NiF*": "Ni to 3 Ni and 4 Si", "Ni*": "Ni to 3 Ni and 4 Si", "F*": "F to 1 Si"}, "along_the_path": {"before": {"eV_against_the_top_on_the_structures_mesh": -0.01, "parting_Ni1–F2_Å": 1.82, "bonded": "Ni to 3 Ni and 4 Si"}, "top": {"eV_against_the_top_on_the_structures_mesh": 0.0, "parting_Ni1–F2_Å": 1.83, "bonded": "Ni to 3 Ni and 4 Si"}, "after": {"eV_against_the_top_on_the_structures_mesh": -1.43, "parting_Ni1–F2_Å": 3.12, "bonded": "Ni to 3 Ni and 4 Si; F to 1 Si"}}, "at_the_top": {"bonds_to_the_slab_Å": {"Ni1–Si(s)": [2.27, 2.3, 2.3, 2.37], "Ni1–Ni(s)": [2.58, 2.67, 2.68]}, "own_bonds_Å": {"Ni1–F2": 1.83}, "bader_charge_e": -0.57, "bader_charges_e": {"Ni1": 0.09, "F2": -0.67}, "work_function_eV": {"clean": 4.74, "with_it": 5.54}, "d_band_centre_of_the_bonded_atoms_when_clean_eV": -2.67, "largest_move_of_a_slab_atom_Å": 0.15, "wavenumbers_cm-1": "51i 73 153 168 171 526", "structure_Å": "Ni1 0.00 0.00 0.68; F2 0.01 -0.58 2.43; Si(s) 0.00 -0.08 -1.59; Ni(s) -1.92 -1.17 -0.75; Ni(s) 0.00 2.15 -0.75; Ni(s) 1.93 -1.17 -0.75; Si(s) -1.94 1.07 0.08; Si(s) 0.00 -2.28 0.04; Si(s) 1.95 1.07 0.08"}}, "run_times": ["a search for a fragment's poses with the learned potential PET-MAD (110 atoms): 293 s on 16 vCPUs (AMD EPYC).", "a search for a step's saddles with the learned potential PET-MAD (110 atoms): 1,289 s on 16 vCPUs (AMD EPYC).", "rev-vdW-DF2 search for a saddle and its ends in our DFT code, with the learned potential PET-MAD choosing the steps (110 atoms): 543 s on 16 vCPUs (AMD EPYC).", "rev-vdW-DF2 relaxation of a slab in our DFT code (108 atoms): 33 s on 16 vCPUs (AMD EPYC).", "rev-vdW-DF2 single point on a slab in our DFT code, with a search for lower electronic states, 3 runs (108 to 110 atoms): 26 to 365 s each on 16 vCPUs (AMD EPYC).", "r²SCAN+rVV10 single point on a slab in our DFT code, with a search for lower electronic states, 2 runs (108 to 110 atoms): 128 to 154 s each on 16 vCPUs (AMD EPYC).", "optB88-vdW single point on a slab in our DFT code, with a search for lower electronic states, 2 runs (108 to 110 atoms): 47 to 62 s each on 16 vCPUs (AMD EPYC).", "RPBE single point on a slab in our DFT code, with a search for lower electronic states, 2 runs (108 to 110 atoms): 45 to 50 s each on 16 vCPUs (AMD EPYC).", "searches for saddles and their ends with a learned potential, and not DFT (110 atoms): 16 s on one shared H100.", "rev-vdW-DF2 force constants of an adsorbate by finite differences in our DFT code (110 atoms): 221 s on 16 vCPUs (AMD EPYC)."]}